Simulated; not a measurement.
{"formula": "Cs2KCoF6", "space_group": "Immm", "property": "infrared spectrum", "method": {"name": "r²SCAN+U (U = 2.3 eV on Co), from the harmonic vibrations at Γ and the Born charges, with those charges from Berry phases, and with the electronic permittivity in HSE06", "program": "dft", "known_error": "In our tests of r²SCAN on 200 measured infrared and Raman lines of 41 crystals, half of the frequencies were within 1.6% and nine in ten within 7%, soft ones worst, but no intensity was compared with a measurement; none of those tests was on a magnet."}, "notes": ["In our tests HSE06's electronic permittivity was 5% below the measured one in MnO, and 7 to 25% below PBEsol+U's in four oxides.", "By symmetry, the optical modes are 4Ag + 2B1g + 3B2g + 3B3g, seen in Raman spectra alone; 4B1u + 5B2u + 5B3u, seen in infrared spectra alone; and Au, seen in neither.", "Only a few kinds of bond are examined in naming a mode's motion, so it may also stretch others.", "The magnetic order has less symmetry than the atoms, and the modes are averaged over its domains, so any splitting that it causes is left out.", "The lines are at their harmonic, transverse frequencies. Stability away from Γ wasn't calculated. Intensities are areas, averaged over directions and for a mole of the formula as it's written. A relative one has the largest as 100, and is null where symmetry forbids the line. Brackets give the direction of the field that is absorbed. Only the main shares of the kinetic energy are given.", "The remaining notes are on the crystal's structure and ground state.", "In our tests on five chlorides and bromides, the gap in r²SCAN with a U was up to 1.5 eV too narrow. We have tested no fluoride, whose gap may be several eV too narrow.", "r²SCAN+U can choose the wrong magnetic order, or give one to a crystal that really has none.", "With a U, an order of the d orbitals can distort a crystal far more than it really does."], "caution": "Some of these results are doubtful; see the notes after them.", "structure": {"cell": {"a": 6.325, "b": 6.371, "c": 9.047}, "sites": [["Cs", "4i", 0, 0, 0.2508], ["K", "2b", 0, 0.5, 0.5], ["Co", "2d", 0.5, 0, 0.5], ["F", "4j", 0.5, 0, 0.2841], ["F", "8n", 0.211, 0.2843, 0]], "relaxed_in": "r²SCAN+U (U = 2.3 eV on Co)", "starting_structure": "a calculated one from the Materials Project"}, "values": {"infrared_active_lines": 14, "strongest_line_cm-1": 454, "its_intensity_km_per_mol": 430, "total_intensity_km_per_mol": 2026, "highest_polar_longitudinal_frequency_cm-1": 531, "lines": [{"frequency_cm-1": 66, "symmetry": "B3g", "relative_intensity": null, "raman_active": true, "kinetic_energy": "Cs 96%"}, {"frequency_cm-1": 67, "symmetry": "Ag", "relative_intensity": null, "raman_active": true, "kinetic_energy": "Cs 100%"}, {"frequency_cm-1": 67, "symmetry": "B2g", "relative_intensity": null, "raman_active": true, "kinetic_energy": "Cs 99%"}, {"frequency_cm-1": 76, "symmetry": "B3g", "relative_intensity": null, "raman_active": true, "kinetic_energy": "F 96%", "motion": "turns CoF₆ groups"}, {"frequency_cm-1": 76, "symmetry": "B1g", "relative_intensity": null, "raman_active": true, "kinetic_energy": "F 100%", "motion": "turns CoF₆ groups"}, {"frequency_cm-1": 81, "symmetry": "B2g", "relative_intensity": null, "raman_active": true, "kinetic_energy": "F 99%", "motion": "turns CoF₆ groups"}, {"frequency_cm-1": 85, "symmetry": "B2u (∥ b)", "relative_intensity": 16, "raman_active": false, "kinetic_energy": "Cs 44%, F 32%"}, {"frequency_cm-1": 87, "symmetry": "B3u (∥ a)", "relative_intensity": 15, "raman_active": false, "kinetic_energy": "Cs 44%, F 31%, Co 15%"}, {"frequency_cm-1": 87, "symmetry": "B1u (∥ c)", "relative_intensity": 15, "raman_active": false, "kinetic_energy": "Cs 44%, F 31%, Co 15%"}, {"frequency_cm-1": 158, "symmetry": "B2u (∥ b)", "relative_intensity": 13, "raman_active": false, "kinetic_energy": "F 77%, K 23%", "motion": "bends CoF₆ groups"}, {"frequency_cm-1": 158, "symmetry": "B3u (∥ a)", "relative_intensity": 19, "raman_active": false, "kinetic_energy": "F 71%, K 29%", "motion": "bends CoF₆ groups"}, {"frequency_cm-1": 164, "symmetry": "B1u (∥ c)", "relative_intensity": 28, "raman_active": false, "kinetic_energy": "K 78%, F 20%"}, {"frequency_cm-1": 165, "symmetry": "B2u (∥ b)", "relative_intensity": 18, "raman_active": false, "kinetic_energy": "K 54%, F 44%"}, {"frequency_cm-1": 168, "symmetry": "B3u (∥ a)", "relative_intensity": 14, "raman_active": false, "kinetic_energy": "F 49%, K 48%"}, {"frequency_cm-1": 171, "symmetry": "Au", "relative_intensity": null, "raman_active": false, "kinetic_energy": "F 100%", "motion": "bends CoF₆ groups"}, {"frequency_cm-1": 180, "symmetry": "B1g", "relative_intensity": null, "raman_active": true, "kinetic_energy": "F 100%", "motion": "stretches Co–F antisymmetrically"}, {"frequency_cm-1": 220, "symmetry": "B2g", "relative_intensity": null, "raman_active": true, "kinetic_energy": "F 100%", "motion": "bends CoF₆ groups"}, {"frequency_cm-1": 233, "symmetry": "B3g", "relative_intensity": null, "raman_active": true, "kinetic_energy": "F 100%", "motion": "bends CoF₆ groups"}, {"frequency_cm-1": 249, "symmetry": "Ag", "relative_intensity": null, "raman_active": true, "kinetic_energy": "F 100%", "motion": "bends CoF₆ groups"}, {"frequency_cm-1": 268, "symmetry": "B3u (∥ a)", "relative_intensity": 16, "raman_active": false, "kinetic_energy": "F 57%, Co 37%", "motion": "bends CoF₆ groups"}, {"frequency_cm-1": 269, "symmetry": "B2u (∥ b)", "relative_intensity": 13, "raman_active": false, "kinetic_energy": "F 58%, Co 36%", "motion": "bends CoF₆ groups"}, {"frequency_cm-1": 277, "symmetry": "B1u (∥ c)", "relative_intensity": 13, "raman_active": false, "kinetic_energy": "F 59%, Co 37%", "motion": "bends CoF₆ groups"}, {"frequency_cm-1": 369, "symmetry": "Ag", "relative_intensity": null, "raman_active": true, "kinetic_energy": "F 100%", "motion": "stretches Co–F antisymmetrically"}, {"frequency_cm-1": 435, "symmetry": "B1u (∥ c)", "relative_intensity": 92, "raman_active": false, "kinetic_energy": "F 66%, Co 34%", "motion": "stretches Co–F antisymmetrically"}, {"frequency_cm-1": 454, "symmetry": "B3u (∥ a)", "relative_intensity": 100, "raman_active": false, "kinetic_energy": "F 68%, Co 32%", "motion": "stretches Co–F antisymmetrically"}, {"frequency_cm-1": 473, "symmetry": "B2u (∥ b)", "relative_intensity": 99, "raman_active": false, "kinetic_energy": "F 65%, Co 35%", "motion": "stretches Co–F antisymmetrically"}, {"frequency_cm-1": 513, "symmetry": "Ag", "relative_intensity": null, "raman_active": true, "kinetic_energy": "F 100%", "motion": "stretches Co–F symmetrically"}]}, "ground_state": {"method": "r²SCAN+U", "program": "dft", "energy_above_hull_meV_per_atom": 0, "magnetic_order": "antiferromagnetic", "kind_of_order_is_decided_in_this_method": false}, "notes_on_the_results": {"notes": ["The second strongest line, at 473 cm⁻¹, is 99% as strong as the strongest, so a small error could make them change places.", "The Born charges, as means over directions and each element's atoms, are 1.33 for Cs, 1.34 for K, 2.99 for Co and −1.17 for F. A line's dipole needn't follow from the mean Born charges, since their principal values run from −1.69 to −0.89 for F. A flat surface's strongest phonon polariton, at which the permittivity is −1, lies at 500 cm⁻¹, and most of its motion is that of lines of higher frequency than the one at 454 cm⁻¹.", "The remaining notes are on the crystal's structure and ground state.", "The crystal's structure is within 0.1 Å of space group Fm-3m.", "The crystal's relaxation began in space group Fm-3m with 10 atoms in the primitive cell, and didn't keep that symmetry.", "The magnetic order is undecided, since the lowest states are too close to rank with confidence."]}, "run_times": {"this_property": ["r²SCAN+U finite-difference Γ-point phonons with their ground state (20 atoms, 50 k-points, spin-polarised): 13 min on 16 vCPUs (Intel Xeon).", "r²SCAN+U single point with Berry-phase polarisation, 19 runs (20 atoms, 5×5×5 k-mesh, spin-polarised): 24 s to 2.0 min each on 16 vCPUs, summing to 18 min.", "HSE06 single point (20 atoms, 15 k-points, spin-polarised): 5.8 min on 16 vCPUs (Intel Xeon).", "HSE06 DFPT permittivity and Born charges with their ground state (20 atoms, 15 k-points, further k-points of its own for the field's response, spin-polarised): 11 min on 32 vCPUs (Intel Xeon).", "Together these used 15 vCPU-hours."]}}